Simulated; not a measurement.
{"formula": "Mg2Zn3Sn", "space_group": "P6_3/mmc", "property": "orbital make-up of the electronic states", "method": {"name": "r²SCAN, with Löwdin's projections of the states", "program": "our DFT code", "known_error": "In our tests on 61 crystals, our DFT code and VASP agreed within 0.05 eV on a centre and 1 point on a share nine times in ten, but another choice of orbitals often changes a share by 10 to 60% of itself, and typically moves a centre by 0.1 eV, or by 0.3 for an early metal's d and 0.7 for a metal's p."}, "notes": ["Our DFT code projects the states on free atoms' orbitals, made orthogonal by Löwdin's method, and our own script averages over energy, so counts and shares are approximate.", "A shell's centre is the mean energy of the middle 80% of its filled states, over all its element's atoms, and its marks are the means around their 10% and 90% points. Its count includes its share of the bonds, so a formally empty shell has one too.", "In our tests against measurement (in arXiv:1505.05245 and arXiv:2007.11150), r²SCAN put the d states of Zn and Cd 1.6 to 3.2 eV too high.", "Energies are from the Fermi level, and states are counted down to −17 eV. A shell may have gaps between its marks, so its centre is a mean and needn't be a level. Weight in a distant band can pull a mark far out, and the centre too.", "Densities of states are of both spins, and are converged to about 5%, except beside narrow peaks and in dips. Those at the Fermi level are averaged over about 0.1 eV, so beside a steep edge they take in its tail.", "These states are calculated without spin–orbit coupling, which would split Sn 5p.", "The remaining notes are on the crystal's structure and ground state.", "r²SCAN puts grey tin, the reference for Sn, about 0.1 eV per atom too far below white tin, the metal (against the real difference in Mehl et al., arXiv:2010.07168). So a metal's formation energy can be about 0.1 eV too high for each Sn atom, as our fit to measured intermetallics also finds, with a wide scatter. That changes its energy above the hull only where elemental Sn is a competing phase."], "caution": "Some of these results are doubtful; see the notes after them.", "values": {"filled_shells": {"Zn 3d": {"electrons_per_atom": 10.0, "centre_eV": -7.93, "lower_mark_eV": -8.5, "upper_mark_eV": -7.5}, "Sn 5s": {"electrons_per_atom": 1.8, "centre_eV": -7.7, "lower_mark_eV": -9.7, "upper_mark_eV": -3.4}, "Sn 5p": {"electrons_per_atom": 4.1, "centre_eV": -3.02, "lower_mark_eV": -6.5, "upper_mark_eV": -1.0}}, "states_at_the_fermi_level_per_eV_per_atom": 0.3, "mean_states_per_eV_per_atom_in_ranges_from_the_fermi_level": {"−1.5 to 0 eV": 0.27, "−0.3 to 0 eV": 0.23, "0 to 0.3 eV": 0.33, "0 to 1.5 eV": 0.31}, "shares_at_the_fermi_level_percent": {"Sn 5p": 21, "Sn 5s": 2, "Zn 3d": 1, "the rest": 76}, "states_at_the_fermi_level_per_eV_per_atom_of_its_element": {"Zn 3d": 0.007, "Sn 5s": 0.03, "Sn 5p": 0.37}}, "structure": {"cell": {"a": 5.006, "c": 10.681}, "sites": [["Mg", "4f", "1/3", "2/3", 0.1017], ["Zn", "6h", 0.8319, 0.6638, 0.25], ["Sn", "2a", 0, 0, 0]], "relaxed_in": "r²SCAN", "starting_structure": "a calculated one from the Alexandria database"}, "ground_state": {"method": "r²SCAN", "program": "our DFT code", "energy_above_hull_meV_per_atom": 82, "magnetic_order": "none"}, "notes_on_the_results": {"notes": ["Within 1.5 eV of the Fermi level the density of states, per eV and atom and averaged over about 0.1 eV, is highest (0.39) at the upper end of that range. Within 1.5 eV of the Fermi level it is lowest (0.17) at −0.35 eV.", "The rest of the states lies in shells that aren't named, such as most elements' outer s, or in no orbital, as between the atoms. At the Fermi level it is so large that the named shells are a poor description. Most metals' empty p shells aren't projected on, so their neighbours' counts and shares take in part of that weight.", "The remaining notes are on the crystal's structure and ground state.", "The crystal's relaxation moved far from the starting structure."]}, "run_times": {"this_property": ["Our DFT code, r²SCAN single point with density of states (12 atoms, 256 k-points, 1,350-point k-mesh for the density of states): 15 s on 16 vCPUs (AMD EPYC)."]}}